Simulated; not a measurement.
{"formula": "BaGd2PtO5", "space_group": "P4/mbm", "property": "dielectric response", "method": {"name": "r²SCAN finite displacements for the vibrations and the Born charges, by forces and Berry phases, and HSE06 perturbation theory for the electronic permittivity, at 0 K, in its magnetic order", "program": "dft", "known_error": "In our tests of this method on magnetic insulators in which HSE06 gave a value, most of them with a U, the electronic permittivity was typically 5% from the measured one (12 crystals, whose mean errors reached 10%), and the static one typically 7% (15, many measured at room temperature, whose mean errors reached 21%)."}, "notes": ["Perturbation theory here doesn't take r²SCAN with spin, so the electronic permittivity is HSE06's, on the same structure.", "The indices and the reflectance, at normal incidence, hold well below the gap and above the vibrations, and the polarisability is by Clausius and Mossotti's relation. A single permittivity is a mean over directions, and the single index and the reflectance follow from the mean electronic permittivity. The principal indices are listed lowest first, and the birefringence is their spread.", "Tensors have x along a and y in the plane of a and b, and a Born tensor is that of the atom at its site's listed position, with a row for each direction of the field. An element's sites are numbered in the structure's order.", "The listed frequencies are harmonic, at Γ and transverse, with each degenerate set given once. Stability away from Γ wasn't calculated.", "The values leave out spin–orbit coupling.", "The remaining notes are on the crystal's structure and ground state.", "The gap in r²SCAN is typically 20 to 30% too narrow, by our tests.", "With spin–orbit coupling a gap in r²SCAN is usually too narrow, so it needn't be nearer the real one than the gap without.", "r²SCAN can choose the wrong magnetic order, or give one to a crystal that really has none."], "values": {"static_permittivity": 25.0, "electronic_permittivity": 4.82, "ionic_permittivity": 20.2, "refractive_index": 2.2, "principal_refractive_indices": [2.172, 2.172, 2.243], "birefringence": 0.071, "reflectance_below_the_gap": 0.14, "electronic_polarisability_Å3_per_formula_unit": 17.3, "static_permittivity_tensor": [[25.5, 0, 0], [0, 25.5, 0], [0, 0, 23.9]], "electronic_permittivity_tensor": [[4.72, 0, 0], [0, 4.72, 0], [0, 0, 5.03]], "born_charges_e": [{"site": "Ba", "mean": 2.91, "tensor": [[3.02, -0.08, 0], [0.08, 3.02, 0], [0, 0, 2.69]]}, {"site": "Gd", "mean": 4.32, "tensor": [[4.34, 0.51, 0], [0.51, 4.34, 0], [0, 0, 4.28]]}, {"site": "Pt", "mean": 0.85, "tensor": [[0.01, -1.31, 0], [-1.31, 0.01, 0], [0, 0, 2.52]]}, {"site": "O1", "mean": -2.73, "tensor": [[-3.02, 0.35, 0], [-0.35, -3.02, 0], [0, 0, -2.15]]}, {"site": "O2", "mean": -2.41, "tensor": [[-2.17, -0.45, 0.51], [-0.45, -2.17, 0.51], [0.7, 0.7, -2.9]]}], "infrared_active_frequencies_cm-1": [83, 86, 96, 111, 130, 167, 179, 215, 273, 309, 325, 355, 422, 590, 651], "permittivity_that_each_adds": [3.9, 1.36, 0.01, 4.58, 2.09, 0.21, 0.39, 4.14, 0.82, 0.44, 0.74, 0.59, 0.01, 0.58, 0.31], "other_optical_frequencies_cm-1": [69, 83, 104, 111, 136, 141, 148, 155, 165, 223, 224, 243, 255, 287, 354, 360, 367, 380, 578, 657, 714, 725], "highest_polar_longitudinal_frequency_cm-1": 712}, "structure": {"cell": {"a": 6.627, "c": 5.905}, "sites": [["Ba", "2a", 0, 0, 0], ["Gd", "4h", 0.1743, 0.6743, 0.5], ["Pt", "2d", 0, 0.5, 0], ["O", "2b", 0, 0, 0.5], ["O", "8k", 0.3598, 0.8598, 0.2574]], "relaxed_in": "r²SCAN", "starting_structure": "a measured one from the Crystallography Open Database"}, "ground_state": {"method": "r²SCAN", "program": "dft", "energy_above_hull_meV_per_atom": 0, "magnetic_order": "antiferromagnetic"}, "notes_on_the_results": {"notes": ["Of the 20.2 that the ions add to the mean permittivity, 4.58 comes from the vibration at 111 cm⁻¹ (kinetic energy 44% Pt and 43% Ba), 4.14 from that at 215 cm⁻¹ (82% O and 11% Pt) and 3.90 from that at 83 cm⁻¹ (74% Ba and 18% Pt). The polar vibrations' mean frequency, weighted by what each adds and taken over inverse squares, is 121 cm⁻¹.", "The lowest optical vibration's kinetic energy is 100% Gd, and the highest one's 99% O.", "The structure's symmetry forbids piezoelectricity.", "For comparison, the crystal was relaxed again and calculated wholly in PBEsol. Its volume there is 2.4% smaller. Its gap on the k-mesh is then 2.17 eV. That gives a mean electronic permittivity of 6.06 and a static one of 27.8, with the lowest vibration at 69 cm⁻¹. That relaxation, and any run in PBEsol with phonons or Berry phases, count in this record's times, but not in its values."]}, "run_times": {"this_property": ["r²SCAN finite-difference Γ-point phonons with their ground state (18 atoms, 36 k-points, spin-polarised): 3.9 min on 16 vCPUs (AMD EPYC).", "r²SCAN single point with Berry-phase polarisation, 4 runs (18 atoms, 4×4×4 k-mesh, spin-polarised): 28 to 73 s each on 4 vCPUs, summing to 3.1 min.", "r²SCAN single point with Berry-phase polarisation, 10 runs (18 atoms, 4×4×4 k-mesh, spin-polarised): 16 to 22 s each on 16 vCPUs (AMD EPYC), summing to 3.3 min.", "HSE06 single point (18 atoms, 3×3×3 k-mesh, spin-polarised): 40 s on 16 vCPUs (AMD EPYC).", "HSE06 DFPT permittivity and Born charges with their ground state (18 atoms, 3×3×3 k-mesh, further k-points of its own for the field's response, spin-polarised): 5.8 min on 32 vCPUs (AMD EPYC).", "PBEsol single point, 2 runs (18 atoms, spin-polarised): 17 s (36 k-points) and 29 s (144 k-points) on 4 vCPUs (AMD EPYC).", "PBEsol relaxation (18 atoms, 36 k-points, spin-polarised, 6 steps): 28 s on 4 vCPUs (AMD EPYC).", "PBEsol single point with band energies, 2 runs (18 atoms, 144 k-points, spin-polarised): 18 s (bands at 36 k-points) and 24 s (bands at 65 k-points) on 16 vCPUs (AMD EPYC).", "PBEsol DFPT Γ-point phonons, permittivity and Born charges with their ground state (18 atoms, 54 k-points, further k-points of its own for the field's response, spin-polarised): 2.2 min on 16 vCPUs (AMD EPYC).", "Together these used 6.2 vCPU-hours."]}}